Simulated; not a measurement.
{"formula": "EuPO4", "space_group": "P2_1/c", "property": "the elastic constants, and the bulk, shear and Young's moduli", "method": {"name": "small strains, starting from the crystal as relaxed in BLYP", "program": "our DFT code", "run_in": "BLYP", "as_run": ["Our DFT code strained the relaxed crystal, in BLYP."], "in_general": "The cell is strained slightly along each independent direction, its atoms are relaxed, and the elastic constants are read from the stresses, in the ground state's own method and magnetic order. The moduli are Hill's means for a dense polycrystal at 0 K. They say how a perfect crystal gives at first, and nothing of when it yields or breaks. Our DFT code, VASP or ABINIT gives the forces and stresses, and our own scripts fit the constants to them. Outside our DFT code they also relax the atoms, and they correct VASP's stress for its cutoff.", "caveats": ["The ground state's runs didn't search the filling of the open d or f shell, so a state of lower energy, perhaps with a gap, may have been missed."]}, "notes": ["Our DFT code strained the relaxed crystal, in BLYP."], "values": {"bulk_modulus_in_GPa": 86, "shear_modulus_in_GPa": 44, "Young's_modulus_in_GPa": 112}, "structure": {"cell": {"a": 6.526, "b": 7.074, "c": 8.23, "beta": 125.92}, "sites": [["Eu", "4e", 0.1904, 0.1565, 0.2843], ["P", "4e", 0.3062, 0.6602, 0.1966], ["O", "4e", 0.1199, 0.6685, 0.6169], ["O", "4e", 0.1844, 0.5051, 0.2486], ["O", "4e", 0.3405, 0.5983, 0.0324], ["O", "4e", 0.4184, 0.209, 0.1245]], "relaxed_in": "BLYP", "starting_structure": "a measured one from the Crystallography Open Database"}, "notes_on_the_results": {"notes": ["Elastic constants in GPa (atoms relaxed under strains of about 2%, x along a and y in the plane of a and b): C₁₁ = 181, C₁₂ = 51.0, C₁₃ = 59.1, C₂₂ = 153, C₂₃ = 56.9, C₃₃ = 122, C₄₄ = 43.0, C₅₅ = 43.3, C₆₆ = 41.5, C₁₅ = 1.6, C₂₅ = −11.2, C₃₅ = −10.1, C₄₆ = −6.7.", "A polycrystal, by Hill's mean: bulk modulus 86.2 GPa, shear modulus 43.7 GPa, Young's modulus 112 GPa, Poisson's ratio 0.28."]}, "run_times": {"this_calculation": ["Our DFT code, BLYP relaxation in a fixed cell for the elastic constants, 9 runs (24 atoms, 392 k-points, spin-polarised): from 4.3 min to 18 min (both of those: 7 steps) on 16 vCPUs (AMD EPYC), summing to 83 min."]}}